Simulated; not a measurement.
{"formula": "AgGeSbO5", "space_group": "C2/c", "property": "effective masses", "method": {"name": "r²SCAN without spin–orbit coupling or phonons, as the bare bands' conductivity masses, averaged over each edge's carriers at 300 K", "program": "The DFT code and BoltzTraP2 26.3.1"}, "notes": ["A carrier's mass is the harmonic mean over directions.", "The distance to the next band is the least at one k-point, among the states within 0.1 eV of the edge.", "Spin–orbit coupling on its heavy atoms can change the masses markedly.", "Coordinates of k are in the reciprocal axes of the conventional cell.", "The remaining notes are on the crystal's structure and ground state.", "r²SCAN puts Cu's and Ag's filled d levels too high, so such a compound's gap is typically 0.8 to 1.5 eV too narrow, and can close."], "caution": "Some of these results are doubtful; see the notes after them.", "values": {"electron_mass_mₑ": 0.32, "electron_masses_by_direction_mₑ": {"along b": 0.29, "at 6° from [101]": 0.32, "at 10° from [10−1]": 0.35}, "electron_density_of_states_mass_mₑ": 0.32, "effective_density_of_conduction_states_at_300_K_per_cm3": 4.4e+18, "conduction_bottom_at": "Γ", "distance_to_the_next_conduction_band_eV": 3.2, "hole_mass_mₑ": 6.9, "hole_masses_by_direction_mₑ": {"at 2° from the normal to the bc plane": 4.5, "along b": 6.0, "at 2° from c": 22}, "hole_density_of_states_mass_mₑ": 6.8, "effective_density_of_valence_states_at_300_K_per_cm3": 4.4e+20, "valence_top_at": "zone-boundary point k = (0, 1, 0)", "distance_to_the_next_valence_band_eV": 0.01}, "structure": {"cell": {"a": 6.84, "b": 8.999, "c": 7.301, "beta": 115.1}, "sites": [["Ag", "4e", 0, 0.3361, 0.25], ["Ge", "4e", 0, 0.6876, 0.25], ["Sb", "4a", 0, 0, 0], ["O", "4e", 0, 0.0754, 0.25], ["O", "8f", 0.1061, 0.2003, 0.6164], ["O", "8f", 0.1964, 0.4319, 0.9195]], "relaxed_in": "r²SCAN", "starting_structure": "a calculated one from the Alexandria database"}, "ground_state": {"method": "r²SCAN", "program": "dft", "energy_above_hull_meV_per_atom": 17, "magnetic_order": "none"}, "notes_on_the_results": {"notes": ["The gap of these bands, 0.89 eV, is well under HSE06's with spin–orbit coupling, 2.05, so a light band's mass is probably too light.", "A check of the slopes at some points suggests that the interpolation makes the holes about 8% too heavy."], "on_the_method": {"known_error": "We have no test on bands as narrow as its holes', whose masses depend strongly on the functional, and whose real carriers often hop as small polarons."}}, "run_times": {"this_property": ["r²SCAN single point with band energies, 5 runs (16 atoms, 120 k-points): from 14 s (bands at 88 k-points) to 26 s (bands at 320 k-points) on 16 vCPUs (AMD EPYC), summing to 1.7 min.", "BoltzTraP2, band interpolation and Boltzmann transport (16 atoms, 4 bands, 600 irreducible k-points): 8 s on 4 vCPUs (AMD EPYC).", "Together these used 28 vCPU-minutes."]}}